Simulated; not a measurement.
{"formula": "LiNb3O8", "space_group": "Cmcm", "property": "point defect", "of": {"defect": "Ni on Li's site"}, "method": {"name": "DD-RSH-CAM supercell at one k-point, with the atoms held where r²SCAN left them after a search in PBEsol, and corrected for its size", "program": "VASP 6.6.1, with our DFT code for the band gap and the permittivities, and pydefect 0.10.1 for the correction", "known_error": "Only four levels of V to Ni in semiconductors were checked, which were 0.5 eV from measured ones on average and up to 1.2."}, "notes": ["Charges from +3 to −1 were calculated, in a supercell of 72 atoms whose images lie 9.6 Å apart. There, at one mean-value k-point, away from Γ, VASP relaxed 30 defect structures with PBEsol, and then, with r²SCAN, the best at each charge that the defect held. A relaxation stops, often at its first step in the second functional, once it is predicted to gain under 4 meV more in the first or 8 meV in the second, and that gain is counted. One that runs out of steps may have up to 50 meV left. The size correction (after Kumagai and Oba) uses a static permittivity of 7 to 22 by axis.", "VASP then ran DD-RSH-CAM on six of the defect's structures and on the perfect cell, with the atoms held. Those are the states that were stable in r²SCAN or might become so, with any other spin that lay lowest in PBEsol but that neither of the two could hold, and the hybrid hasn't tested any other charge. The valence-band top is the perfect cell's highest level, moved by r²SCAN's step from its k-point to the true top, and the gap of 5.8 eV is DD-RSH-CAM's by our DFT code. DD-RSH-CAM's share of exact exchange falls from 100% at short range to 26% at long range, which is the inverse of the crystal's electronic permittivity, and is half way between at 0.4 Å. Where a band edge is made of d levels whose shell isn't full, DD-RSH-CAM's gap can be far too wide: by 1 to 3 eV in the monoxides from MnO to NiO (Liu et al., 2020, J. Phys.: Condens. Matter 32, 015502). In our tests it is 0.7 eV too wide in TiO₂, whose shell is empty, and in LiCoO₂, whose cobalt has no moment, it is 6.5 eV where HSE06 gives 4.2.", "Where Ni has a partly filled d or f shell, its levels are less sure, since its structures and spins come from semilocal functionals, and a hybrid too can misplace such a shell.", "The remaining notes are on the crystal's structure and ground state.", "In a wide-gap oxide of Ti, V, Nb, Ta, Mo or W, the gap in r²SCAN is typically 0 to 15% below the measured edge of absorption, by our tests."], "caution": "Some of these results are doubtful; see the notes after them.", "values": {"host_band_gap_eV": 5.76, "stable_charges": [3, 1, 0], "further_charges_may_be_stable": true, "transition_levels": [{"charges": "+3/+1", "above_valence_band_eV": 1.01, "below_conduction_band_eV": 4.75}, {"charges": "+1/0", "above_valence_band_eV": null, "below_conduction_band_eV": null}]}, "structure": {"cell": {"a": 3.804, "b": 20.675, "c": 8.832}, "sites": [["Li", "4c", 0, 0.0139, 0.25], ["Nb", "4c", 0, 0.2596, 0.25], ["Nb", "8f", 0, 0.1274, 0.5562], ["O", "4c", 0, 0.788, 0.25], ["O", "4c", 0, 0.9208, 0.25], ["O", "8f", 0, 0.0645, 0.0746], ["O", "8f", 0, 0.2039, 0.0919], ["O", "8f", 0, 0.3469, 0.0909]], "relaxed_in": "r²SCAN", "starting_structure": "a guess, made by putting other elements into another crystal's structure, and relaxing or resizing it with learned potentials"}, "ground_state": {"method": "r²SCAN", "program": "our DFT code", "energy_above_hull_meV_per_atom": 36, "magnetic_order": "none"}, "notes_on_the_results": {"notes": ["As the Fermi level rises through the gap, the defect's charge goes from +3 to +1, then 0. (+3/+1) lies 1.01 eV above the valence-band top and 4.75 eV below the conduction-band bottom. It takes more than one electron at once (negative U), and there the charge +2 lies 0.73 eV higher. (+1/0) isn't settled: at a charge of 0, a further electron may well be held like the one before it, but this method can't show by how much. It isn't known whether the defect can turn negative.", "Counting from the valence-band top, the study from r²SCAN's energies, in HSE06's gap of 4.1 eV, has (+3/+2) at 0.67 eV; (+2/+1) at 1.26 eV; (+1/0) at 3.32 eV. That puts (+3/+2) 3.48 eV, (+2/+1) 2.89 eV and (+1/0) 0.83 eV below HSE06's conduction-band bottom.", "At a charge of +1, with two unpaired electrons and 94% of the atoms' spin on one Ni, it has 3 O at 1.82 Å, where Li had 3 O at 1.87 to 1.92 Å, and lies 0.3 Å off the site. At a charge of +3, with two unpaired electrons and 69% of the atoms' spin on one Ni and one O, it has 4 O at 1.75 to 1.93 Å, where Li had 3 O at 1.87 to 1.92 Å, and lies 0.5 Å off the site, and one O atom has moved 0.8 Å towards the defect's site.", "At a charge of +3, DD-RSH-CAM leaves a force of 1.8 eV/Å, net of any in the perfect cell, on an atom, so that state might gain up to some tenths of an eV by relaxing.", "These further numbers aren't settled. By DD-RSH-CAM's own states, at +3, +2, +1, 0 and −1, (+1/0) lies 0.47 eV inside the conduction band.", "No charge more positive than +3 was calculated, though it may reach one, so a level may be missing. Only the nearest neighbours are listed, so longer bonds may be left out.", "In r²SCAN another spin lay about as low at a charge of +2. The hybrid may not have been run with that spin, so such a charge may be more stable than it seems here.", "The remaining notes are on the crystal's structure and ground state.", "The crystal lies 36 meV per atom above another structure of this formula, a measured one (COD 9015591) in space group P2_1/c."]}, "run_times": {"this_property": ["Our DFT code, r²SCAN DFPT permittivity and Born charges with their ground state (24 atoms, 36 k-points, further k-points of its own for the field's response): 23 s on 16 vCPUs (AMD EPYC).", "Our DFT code, RPA@r²SCAN dielectric matrix at one q-point with its ground state (24 atoms, 3 k-points, 1,449 empty bands, 150 eV screening cutoff): 52 s on 16 vCPUs (AMD EPYC).", "Our DFT code, DD-RSH-CAM single point (24 atoms, 36 k-points): 2.4 min on 16 vCPUs (Intel Xeon).", "Our DFT code, DD-RSH-CAM's screened stand-in single point with band energies (24 atoms, 36 k-points, bands at 1 k-point): 1.9 min on 16 vCPUs (AMD EPYC).", "Our DFT code, r²SCAN single point (24 atoms, 36 k-points): 11 s on 4 vCPUs (AMD EPYC).", "Our DFT code, HSE06 single point with band energies (24 atoms, 36 k-points, bands at 1 k-point): 84 s on 16 vCPUs (AMD EPYC).", "Our DFT code, r²SCAN single point with band energies (24 atoms, 80 k-points, bands at 4 k-points): 22 s on 4 vCPUs (AMD EPYC).", "Our DFT code, r²SCAN DFPT Γ-point phonons, permittivity and Born charges with their ground state (24 atoms, 36 k-points, further k-points of its own for the field's response): 49 s on 16 vCPUs (AMD EPYC).", "pydefect, finite-size charge corrections, 37 runs: 2 to 4 s each on 4 vCPUs, summing to 87 s.", "Its runs, timed or not, include those on the perfect crystal, and the semilocal search for the defect's structures."]}}